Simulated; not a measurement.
{"property": "capture of carriers at a defect's level", "host": "crystalline InGaZnO₄, with Ga and Zn ordered in rows", "formula": "InGaZnO4", "space_group": "P2/m", "defect": "S on a site of O", "symbol": "S_O", "level": "(+1/0)", "lies_on": "site 3 of O's 4 kinds (2 Ga and 2 Zn at a mean 2.03 Å in the crystal)", "method": "Every value is calculated by DFT, and not measured, in our plane-wave PAW DFT code. Each is under its method's name: the screened hybrid HSE06; DD-r²SCAN, which is r²SCAN with a share of 1/ε∞ = 0.247 of unscreened exact exchange; the middle-range hybrid HISS; or plain r²SCAN, whose gap is too narrow. The cell has 168 sites, on r²SCAN's lattice, with one mean-value k-point and smooth cutoffs centred on 510 eV (HSE06 and HISS) and 540 eV (DD-r²SCAN and r²SCAN). Each charge's start came from a search of many sites, shapes and spins in r²SCAN and HSE06. HSE06 relaxed those starts. To find two states that a downhill path joins, one charge's structure is then given the other charge and relaxed. Each method relaxed both states at those spins, and followed each along the line through the minima, with closed shells kept unpolarised. Lower electronic states were searched for at both minima's structures, and not at the other points. The points take a looser SCF tolerance than the default, which moved a test's energy by under 0.2 meV. Where the carrier leaves its orbital on the defect, the difference of the two curves is extended as a straight line. Levels have Kumagai and Oba's correction (Phys. Rev. B 89, 195205), and count from that method's own band edges. The ions beyond the cell are added, as a second vibration that a point charge displaces, to the relaxation energies, Huang–Rhys factors, light, barriers and cross-sections. Cross-sections follow Alkauskas, Yan and Van de Walle (Phys. Rev. B 90, 075202), on each method's anharmonic curves. All take HSE06's electron–phonon coupling with the bands within 26 meV of the edge, uncorrected for the cell's charge, and a point charge's Sommerfeld factor at HSE06's harmonic mean mass. That analysis is by our own code. There is no spin–orbit coupling, dispersion term, vibrational entropy or narrowing of the gap by vibrations.", "lab_check": {"result": "This kind missed most of the marks that were set before it was compared with measurements. Only its levels passed. The figures are HSE06's, mostly for Si, Ge and GaN, and no gate oxide or silicon nitride was checked.", "levels": "Passed in HSE06 and DD-r²SCAN, and missed in the other two. 55 of 57 were found, and missed by 0.13 eV on average (10% of the gap), and by up to 0.67. DD-r²SCAN's missed by 0.13, HISS's by 0.18 and r²SCAN's by 0.28. Differences within a host missed by 0.14 eV, which is 90% of their mean size, though those over 0.2 eV had the right sign in 93% of pairs. The only three in oxides (Ga₂O₃ and ZnO) were all about 0.4 eV too shallow (34 to 71% of their depth). HSE06's gaps of GaN and AlN are 8% too narrow, and the other hybrids' 5 to 16% too wide. Oxides' gaps may be further off.", "relaxation_energies": "Missed. 20 were too large by 0.17 eV on average (53% of the measured mean), as an offset and not a factor, and the other hybrids' were larger still. In GaN about 0.07 eV of that comes from how the measured ones are defined. Changes within a host were good to 28%, and those over 0.1 eV had the right sign in 96% of pairs. Ten phonon energies were 37% too low, largely as they leave out the ions beyond the cell.", "light": "Missed. All 16 energies were too low, by 0.45 eV on average (17%; DD-r²SCAN's missed by 12% and HISS's by 11%) and by up to 1.3 in ZnO, though changes over 0.2 eV within a host all had the right sign. Ten widths in GaN were within 11% on average, but their order was unreliable.", "cross_sections": "Missed badly. 30 of 44 got a value. The 16 that release under three times their relaxation energy were off by a median factor of 10, and by up to 10⁵. The other 14 were off by a median factor of about 6,000, and by up to 10¹⁰ or more, nearly all too low, as were all 7 at attractive centres.", "barriers": "Missed. The cross-sections' own had a value for only 11, which missed by 0.02 eV on average, or as much as their size. Of the 16 classical barriers on the curves, 8 were under 0.1 eV, and the rest were 0.12 to 2.3 eV. So a high barrier or a small cross-section here doesn't show that the real capture is slow."}, "known_error": "A random sample, of 69 levels of 25 defects, was repeated in HSE06 in a cell about twice as large, at one k-point. In gaps over 2 eV the levels moved by 0.3% of the gap on average, the relaxation energies by 1.5% of their mean and the barriers by 5% of theirs. In narrower gaps those were 1.3%, 7% and 27%, the last mostly in a few cases. Cross-sections typically moved under twofold, but at worst by over 10⁵ (in Ge). By the later, fuller set of those repeats, about one in nine distances between the minima, and one in seven Huang–Rhys factors, moved by 10% or more. Searching 26 crossings in all coordinates changed their barriers by about 20% of their mean, and lowered 5 by over 0.1 eV. In a small cell, VASP's HSE06 repeated 172 sums of the two relaxation energies to 0.3% of their mean in the wider gaps, and to 0.5% in the narrower. In one more it ended in another electronic state, and was 55% higher. A barrier that rests on an extended curve is rough. Searching 47 defects again, with three times the random moves, found a state that was over 0.1 eV lower at 5 of their 154 stable charges (3%), all in oxides.", "definitions": "Q is the mass-weighted distance along the straight line from the higher charge's minimum (x = 0) to the lower's (x = 1). A charge's relaxation energy is its energy at the other's structure above its own minimum. Its phonon energy is from the cell's curvature along Q about that minimum, and its Huang–Rhys factor counts the phonons in its relaxation. A barrier on the curves is the least classical energy at which the two states meet, with the carrier at its band's edge. Tunnelling or a crossing off the line can make a real activation energy far lower, and a repulsive centre's field adds to it. Marcus's is (released − λ)²/4λ, for the mean relaxation energy λ, where the two are within twofold. A capture is inverted if it releases more than the final charge's relaxation energy. Light's energies are vertical ones, between the level and that band's edge. They're given where they lie in the gap and both charges keep the carrier on the defect, and don't show that it glows. A width is at half height, for a Gaussian. It takes one vibration along the line for all those in the cell, and so is narrower than they would give wherever soft and stiff ones both take part. A cross-section is for direct capture by many phonons alone, into one final structure, and is the coefficient over √(3kT/m), with the density-of-states mass. It leaves out capture through excited or hydrogen-like states, other vibrations, Auger capture and light, so a real one can be far larger. The carrier is taken to be in its band, though many oxides trap holes by themselves. A host's atom between the sites, with an empty site beside it, has sometimes just swung aside by about 1 Å, with its bonds whole. A small v is a vacancy.", "notes_with_values_in_HSE06_unless_they_name_another_method": ["Some of these results are doubtful; see the notes after them."], "band_gap_eV": {"HSE06": 3.02, "DD-r²SCAN": 4.08, "HISS": 4.04, "r²SCAN": 1.79}, "level_above_valence_band_eV": {"HSE06": 0.85, "DD-r²SCAN": 1.35, "HISS": 1.24, "r²SCAN": 0.22}, "distance_between_the_minima_u½Å": {"HSE06": 2.21, "DD-r²SCAN": 2.58, "HISS": 2.7, "r²SCAN": 1.74}, "longest_move_of_an_atom_Å": {"HSE06": 0.16, "DD-r²SCAN": 0.21, "HISS": 0.21, "r²SCAN": 0.08}, "part_of_each_relaxation_energy_from_ions_beyond_the_cell_eV": 0.26, "states": [{"charge": 1, "net_spin_μB": 1, "structure_in_HSE06": "One S lies on a 4-fold site of O, with 2 Ga at 2.25 Å, 2 Zn at 2.27 to 2.46 Å and 2 O at 2.78 to 2.79 Å.", "relaxation_is_a_rough_one_from_an_extended_curve_in": "r²SCAN", "relaxation_energy_eV": {"HSE06": 0.65, "DD-r²SCAN": 0.72, "HISS": 0.79, "r²SCAN": 0.47}, "phonon_energy_meV": {"HSE06": 27, "DD-r²SCAN": 25, "HISS": 26, "r²SCAN": 25}, "Huang_Rhys_factor": {"HSE06": 18.0, "DD-r²SCAN": 22.0, "HISS": 24.0, "r²SCAN": 12.0}}, {"charge": 0, "net_spin_μB": 0, "structure_in_HSE06": "One S lies on a 4-fold site of O, with 2 Ga at 2.20 to 2.21 Å and 2 Zn at 2.22 to 2.36 Å.", "relaxation_energy_eV": {"HSE06": 0.76, "DD-r²SCAN": 0.85, "HISS": 0.93, "r²SCAN": 0.55}, "phonon_energy_meV": {"HSE06": 29, "DD-r²SCAN": 27, "HISS": 28, "r²SCAN": 28}, "Huang_Rhys_factor": {"HSE06": 21.0, "DD-r²SCAN": 26.0, "HISS": 28.0, "r²SCAN": 14.0}}], "electron_capture": {"reaction": "S_O(+1) + e⁻ → S_O(0)", "centre": "attractive", "energy_released_eV": {"HSE06": 2.17, "DD-r²SCAN": 2.73, "HISS": 2.8, "r²SCAN": 1.57}, "Marcus's_barrier_eV": {"HSE06": 0.76, "DD-r²SCAN": 1.21, "HISS": 1.09, "r²SCAN": 0.54}, "emitted_light_eV": {"HSE06": 1.41, "DD-r²SCAN": 1.88, "HISS": 1.87, "r²SCAN": 1.02}, "its_width_at_0_K_eV": {"HSE06": 0.44, "DD-r²SCAN": 0.45, "HISS": 0.46, "r²SCAN": 0.39}, "absorbed_light_that_frees_the_carrier_eV": {"HSE06": 2.82, "DD-r²SCAN": 3.45, "HISS": 3.59}, "doubts_on_the_cross_section": "With the coupling at S_O(+1) instead, HSE06 gives 1.9e-22 cm². An attractive centre often captures much faster through its hydrogen-like states.", "direct_multiphonon_cross_section_at_300_K_cm²": {"HSE06": 3.9e-21, "DD-r²SCAN": 2e-24, "HISS": 6.5e-24, "r²SCAN": 1.8e-19}, "its_range_among_the_hybrids_in_decades": 3.3, "in_HSE06": {"coupling_eV_per_u½Å": 0.0063, "coupling_taken_at": "S_O(0)", "Sommerfeld_factor_at_300_K": 6.9, "coefficient_at_300_K_cm³_per_s": 9.1e-14, "cross_section_cm²": {"150 K": 3.1e-22, "450 K": 4e-20}, "its_activation_energy_near_300_K_eV": 0.14}}, "hole_capture": {"reaction": "S_O(0) + h⁺ → S_O(+1)", "centre": "neutral", "energy_released_eV": {"HSE06": 0.85, "DD-r²SCAN": 1.35, "HISS": 1.24, "r²SCAN": 0.22}, "barrier_rests_on_an_extended_curve_in": "r²SCAN", "barrier_on_the_curves_eV": {"HSE06": 0.02, "HISS": 0.09, "r²SCAN": 0.04}, "Marcus's_barrier_eV": {"HSE06": 0.01, "DD-r²SCAN": 0.1, "HISS": 0.04, "r²SCAN": 0.04}, "emitted_light_eV": {"HSE06": 0.2, "DD-r²SCAN": 0.63, "HISS": 0.45}, "its_width_at_0_K_eV": {"DD-r²SCAN": 0.39}, "absorbed_light_that_frees_the_carrier_eV": {"HSE06": 1.61, "DD-r²SCAN": 2.2, "HISS": 2.18, "r²SCAN": 0.77}, "direct_multiphonon_cross_section_at_300_K_cm²": {"HSE06": 3e-15, "DD-r²SCAN": 9.4e-17, "HISS": 8.1e-16, "r²SCAN": 7e-16}, "its_range_among_the_hybrids_in_decades": 1.5, "in_HSE06": {"coupling_eV_per_u½Å": 0.014, "coupling_taken_at": "S_O(+1)", "Sommerfeld_factor_at_300_K": 1.0, "coefficient_at_300_K_cm³_per_s": 2.4e-08, "cross_section_cm²": {"150 K": 3.9e-15, "450 K": 2.6e-15}, "its_activation_energy_near_300_K_eV": -0.01}}, "agreement_between_methods": {"the_level_lies": {"in the gap's lower half": "HSE06, DD-r²SCAN, HISS and r²SCAN"}, "the_lower_barrier_on_the_curves_is": {"the hole's": "HSE06, DD-r²SCAN, HISS and r²SCAN"}, "the_electron's_capture_is": {"inverted": "HSE06, DD-r²SCAN, HISS and r²SCAN"}, "the_hole's_capture_is": {"inverted": "HSE06, DD-r²SCAN and HISS", "not inverted": "r²SCAN"}, "range_of_λ_among_the_hybrids_as_percent_of_its_mean": 20}, "atoms_in_HSE06": {"orbital_that_takes_the_carrier": "By Löwdin's projections at x = 0.5 and one k-point, which can make like atoms differ, it has 49% on S1 (mostly p), 9% on O1 (mostly p), 9% on O2 (mostly p) and 6% on O4 (mostly p), and 2% on the half of the atoms that is furthest from the defect.", "bonds_and_near_distances_that_change_most_Å_from_+1_to_0": ["Zn2–S1 2.462 → 2.357", "Zn2–O3 2.018 → 2.084", "O2–Zn4 1.982 → 1.933", "Zn1–S1 2.272 → 2.222", "Ga1–S1 2.253 → 2.205", "O1–Zn3 1.986 → 1.937"], "columns": "atom | place at x = 0, in Å from the defect's middle | move to x = 1, in Å | moments at x = 0 and 1, in μB | Bader charges likewise", "nearest_atoms": ["S1 | 0.00 0.00 0.00 | 0.01 0.02 0.06 | 0.51 0.00 | -0.65 -0.99", "Ga1 | -1.96 1.06 -0.35 | 0.06 -0.03 -0.02 | 0.01 0.00 | 1.88 1.86", "Ga2 | -0.07 -2.23 -0.35 | 0.00 0.08 0.01 | 0.01 0.00 | 1.89 1.86", "Zn1 | 1.93 1.12 -0.41 | -0.04 -0.03 -0.05 | 0.02 0.00 | 1.28 1.26", "Zn2 | -0.01 0.00 2.46 | -0.03 -0.02 -0.05 | 0.06 0.00 | 1.33 1.32", "O1 | -0.09 -1.94 1.99 | 0.00 -0.08 0.10 | 0.09 0.00 | -1.29 -1.34", "O2 | -1.73 0.90 1.99 | -0.07 0.03 0.14 | 0.09 0.00 | -1.30 -1.34", "O3 | 1.72 0.99 2.14 | 0.04 0.02 0.08 | 0.04 0.00 | -1.33 -1.35", "O4 | 1.57 0.91 -2.31 | 0.05 0.02 -0.07 | 0.07 0.00 | -1.28 -1.31", "Zn3 | 1.62 -2.88 2.35 | 0.00 0.00 0.01 | 0.00 0.00 | 1.36 1.36", "Zn4 | -1.69 2.85 2.36 | -0.01 -0.01 0.01 | 0.00 0.00 | 1.36 1.36"]}, "curves_in_HSE06": {"columns": "x | Q in u½Å | the cell's energy in eV above its own minimum, of S_O(+1) | of S_O(0). Brackets mark a point that the curve leaves out, as one charge's electrons are changing their state there or before it, and a dash one that wasn't obtained.", "points": ["-2.39 | -5.27 | 2.604 | (5.448)", "-1.77 | -3.91 | 1.407 | 3.778", "-1.18 | -2.60 | 0.609 | 2.366", "-0.59 | -1.29 | 0.147 | 1.258", "0.00 | 0.00 | 0.000 | 0.499", "0.25 | 0.55 | 0.026 | 0.280", "0.50 | 1.10 | 0.101 | 0.124", "0.75 | 1.65 | 0.224 | 0.031", "1.00 | 2.21 | 0.393 | 0.000", "1.53 | 3.38 | 0.888 | 0.139", "2.10 | 4.64 | (1.511) | 0.598", "2.69 | 5.94 | – | 1.397", "3.32 | 7.31 | – | 2.597"]}, "host_crystal": {"primitive_cell_Å": ["6.6346 0.0248 0.0275", "-1.6479 2.8543 0.0000", "1.6985 0.9806 8.6074"], "supercell_matrix": [[-2, -3, 1], [0, 3, -1], [-1, -3, -1]], "nearest_image_Å": 13.2, "means_over_directions_in_r²SCAN": {"optical_permittivity": 4.05, "static_permittivity": 11.9, "mean_longitudinal_optical_phonon_meV": 70}, "masses_of_one_band_and_valley_in_HSE06": {"electron": {"density_of_states": 0.25, "harmonic_mean": 0.25}, "hole": {"density_of_states": 2.1, "harmonic_mean": 1.7}}}, "notes_on_the_results": {"notes_with_values_in_HSE06_unless_they_name_another_method": ["S_O(+1) is never the lowest charge (a negative U), by at least 0.42 eV: +6 and 0 are equal at 1.10 eV from the valence band's edge, though their lowest states and its own aren't all on one kind of site.", "This S_O(0) lies 0.17 eV above the lowest that was found at that charge, which lies on site 2 of O's 4 kinds (1 Ga and 3 In at a mean 2.15 Å in the crystal). The level between the two charges' lowest states, which needs a change of site, is at 0.68 eV from the valence band's edge."]}, "run_times": ["HSE06 relaxation and search for lower electronic states in our DFT code, 4 runs (168 atoms): 23 to 36 s each on one H200.", "HSE06 in our DFT code: both charges' relaxations, the points of both curves, and the searches for lower electronic states (168 atoms): 182 s on one H100.", "HSE06 relaxation of the perfect supercell, and band edges in the primitive cell, in our DFT code (168 atoms): 20 s on one H200.", "HSE06 electron–phonon couplings with the band edges in our DFT code (168 atoms): 137 s on one H200.", "DD-r²SCAN in our DFT code: both charges' relaxations, the points of both curves, and the searches for lower electronic states (168 atoms): 228 s on one H200.", "DD-r²SCAN relaxation of the perfect supercell, and band edges in the primitive cell, in our DFT code (168 atoms): 27 s on one H200.", "HISS in our DFT code: both charges' relaxations, the points of both curves, and the searches for lower electronic states (168 atoms): 264 s on one H200.", "HISS relaxation of the perfect supercell, and band edges in the primitive cell, in our DFT code (168 atoms): 41 s on one H200.", "r²SCAN in our DFT code: both charges' relaxations, the points of both curves, and the searches for lower electronic states (168 atoms): 765 s on 32 vCPUs (AMD EPYC).", "r²SCAN relaxation of the perfect supercell, and band edges in the primitive cell, in our DFT code (168 atoms): 18 s on 32 vCPUs (AMD EPYC)."]}